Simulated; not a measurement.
{"formula": "Ca6IrAu", "space_group": "P-31c", "property": "Mössbauer parameters", "of": {"nucleus": "193Ir"}, "method": {"name": "r²SCAN", "program": "dft", "known_error": "These runs use's own PAW data, which differ from the ground state's."}, "notes": ["Spin–orbit coupling is left out, which can move the gradients at and beside Ir and Au. In our tests it moved some heavy elements' by next to nothing, and Bi's in Bi₂Se₃ by over half."], "values": {"sites": {"Ir": {"isomer_shift_mm_per_s": 2.9, "quadrupole_splitting_mm_per_s": 0.47, "Vzz_1e21_V_per_m2": 3.03, "asymmetry": 0, "Vzz_axis": "along c"}}}, "structure": {"cell": {"a": 6.953, "c": 13.498}, "sites": [["Ca", "12i", 0.0004, 0.3228, 0.62], ["Ir", "2b", 0, 0, 0], ["Au", "2c", "1/3", "2/3", 0.25]], "relaxed_in": "r²SCAN", "starting_structure": "a calculated one from the Alexandria database"}, "ground_state": {"method": "r²SCAN", "program": "dft", "energy_above_hull_meV_per_atom": 47, "magnetic_order": null}, "notes_on_the_results": {"notes": ["The parameters are for atoms at rest. Velocities are for the γ ray of 73 keV. The splitting has the sign of eQVzz, for the ground level's tabulated quadrupole moment Q of +751 mb (Stone, IAEA, INDC(NDS)-0833, 2021).", "By Löwdin's projections in the DFT code, Ir's d orbitals hold 8.43 electrons, and dxy + dx²−y² − (dxz + dyz)/2 − dz² is 0.00, with z along the axis of Vzz. These counts move charge from anions to cations, so they compare only between sites with like neighbours, and to about 0.03 electron. A positive imbalance makes Vzz more positive, but uneven p orbitals, which aren't counted, often outweigh it.", "The isomer shift is against Ir metal, from the density at the nucleus by a straight line that is fitted to the measured shifts of 7 sites. So few sites make the known error itself unsure, and five of them are complex ions, which we calculated in salts of our own choice."]}, "run_times": {"this_property": ["r²SCAN single point with electric field gradients (16 atoms, 405 k-points): 3.4 min on 4 vCPUs (Intel Xeon).", "r²SCAN single point with electric field gradients on a coarser k-mesh as a check (16 atoms, 196 k-points): 58 s on 4 vCPUs (Intel Xeon).", "r²SCAN single point (16 atoms, 196 k-points): 19 s on 16 vCPUs (Intel Xeon).", "Together these used 23 vCPU-minutes."]}}